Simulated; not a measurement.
{"series": "on bare Cu(111): AlL₃ dissociates at its bond to L", "what_changes": "the ligand L", "about": "These values are gathered from the members' own records, and the series may have further members that aren't given here. A pair of members is compared in the methods that have both. The methods disagree on it if two put it in opposite orders, each by more than any stated margin, and it's otherwise too close to tell if one is within that margin. Signs are counted likewise. A percentage is null where the mean size is within the margin. Agreement between methods doesn't show that they're right.", "quantities": [{"quantity": "the largest rise on the whole way from the reactants to the products, any desorption included, in eV", "methods_and_checks": ["Plane-wave PAW DFT on slabs in the DFT code, with no zero-point terms. A learned potential proposed the structures, r²SCAN+rVV10 converged them, and any other method is a single point on those. This sort of step missed our check against measurements. Against 10 barriers from the gas to the dissociation of H₂, CH₄ and NH₃ on elemental metals, derived from experiments, r²SCAN+rVV10 was off by 0.34 eV on average (55% of their mean size), and too low in 9. Of 24 differences over 0.3 eV between those cases, r²SCAN+rVV10 had the right sign in 24, and was off by 0.26 eV (35%) on average. Most of the references are for a rigid face, where ours relaxes. That of H₂ on Ru is on the way in from the gas, where ours is a later saddle. No precursor was checked. RPBE has no dispersion term, so can put a state that dispersion binds, as it does a large adsorbed molecule, far too high. The methods' agreement is therefore also counted without it."], "members": [{"member": "Cl (monomer)", "note": "Its own record lists a doubt. One of its bonds parts where no saddle was located, so its value may be too low.", "r²SCAN+rVV10": 0.18, "rev-vdW-DF2": 0.2, "RPBE": 0.21}, {"member": "Me (monomer)", "r²SCAN+rVV10": 0.17, "rev-vdW-DF2": 0.17, "RPBE": 0.54}], "agreement": {"margin": 0.03, "all methods but RPBE": {"on_each_member's_sign": {"agree": 2, "disagree": 0}, "on_each_pair's_order": {"agree": 0, "disagree": 0, "too_close_to_tell": 1}}, "all methods": {"on_each_member's_sign": {"agree": 2, "disagree": 0}, "on_each_pair's_order": {"agree": 0, "disagree": 0, "too_close_to_tell": 1}}, "rev-vdW-DF2 against r²SCAN+rVV10": {"on_each_member's_sign": {"agree": 2, "disagree": 0}, "on_each_pair's_order": {"agree": 0, "disagree": 0, "too_close_to_tell": 1}, "mean_difference": 0.01, "mean_absolute_difference_as_percent_of_the_mean_size": 5.7, "mean_absolute_difference_in_changes_between_members_as_percent_of_their_mean_size": null}, "RPBE against r²SCAN+rVV10": {"on_each_member's_sign": {"agree": 2, "disagree": 0}, "on_each_pair's_order": {"agree": 0, "disagree": 0, "too_close_to_tell": 1}, "mean_difference": 0.2, "mean_absolute_difference_as_percent_of_the_mean_size": 114.3, "mean_absolute_difference_in_changes_between_members_as_percent_of_their_mean_size": null}}}, {"quantity": "the adsorption energy, in eV", "methods_and_checks": ["Plane-wave PAW DFT on slabs in the DFT code, with no zero-point terms. A learned potential proposed the structures, r²SCAN+rVV10 converged them, and any other method is a single point on those. This sort of step missed our check against measurements. Against 10 barriers from the gas to the dissociation of H₂, CH₄ and NH₃ on elemental metals, derived from experiments, r²SCAN+rVV10 was off by 0.34 eV on average (55% of their mean size), and too low in 9. Of 24 differences over 0.3 eV between those cases, r²SCAN+rVV10 had the right sign in 24, and was off by 0.26 eV (35%) on average. Most of the references are for a rigid face, where ours relaxes. That of H₂ on Ru is on the way in from the gas, where ours is a later saddle. No precursor was checked. RPBE has no dispersion term, so can put a state that dispersion binds, as it does a large adsorbed molecule, far too high. The methods' agreement is therefore also counted without it."], "members": [{"member": "Cl (monomer)", "note": "Its own record lists a doubt.", "r²SCAN+rVV10": -1.62, "rev-vdW-DF2": -1.23, "RPBE": -0.18}, {"member": "Me (monomer)", "r²SCAN+rVV10": -1.1, "rev-vdW-DF2": -0.74, "RPBE": 0.38}], "agreement": {"margin": 0.03, "all methods but RPBE": {"on_each_member's_sign": {"agree": 2, "disagree": 0}, "on_each_pair's_order": {"agree": 1, "disagree": 0}}, "all methods": {"on_each_member's_sign": {"agree": 1, "disagree": 1}, "on_each_pair's_order": {"agree": 1, "disagree": 0}}, "rev-vdW-DF2 against r²SCAN+rVV10": {"on_each_member's_sign": {"agree": 2, "disagree": 0}, "on_each_pair's_order": {"agree": 1, "disagree": 0}, "mean_difference": 0.375, "mean_absolute_difference_as_percent_of_the_mean_size": 27.6, "mean_absolute_difference_in_changes_between_members_as_percent_of_their_mean_size": 5.8}, "RPBE against r²SCAN+rVV10": {"on_each_member's_sign": {"agree": 1, "disagree": 1}, "on_each_pair's_order": {"agree": 1, "disagree": 0}, "mean_difference": 1.46, "mean_absolute_difference_as_percent_of_the_mean_size": 107.4, "mean_absolute_difference_in_changes_between_members_as_percent_of_their_mean_size": 7.7}}}, {"quantity": "the reaction energy, in eV", "methods_and_checks": ["Plane-wave PAW DFT on slabs in the DFT code, with no zero-point terms. A learned potential proposed the structures, r²SCAN+rVV10 converged them, and any other method is a single point on those. This sort of step missed our check against measurements. Against 10 barriers from the gas to the dissociation of H₂, CH₄ and NH₃ on elemental metals, derived from experiments, r²SCAN+rVV10 was off by 0.34 eV on average (55% of their mean size), and too low in 9. Of 24 differences over 0.3 eV between those cases, r²SCAN+rVV10 had the right sign in 24, and was off by 0.26 eV (35%) on average. Most of the references are for a rigid face, where ours relaxes. That of H₂ on Ru is on the way in from the gas, where ours is a later saddle. No precursor was checked. RPBE has no dispersion term, so can put a state that dispersion binds, as it does a large adsorbed molecule, far too high. The methods' agreement is therefore also counted without it."], "members": [{"member": "Cl (monomer)", "note": "Its own record lists a doubt.", "r²SCAN+rVV10": -1.55, "rev-vdW-DF2": -1.1, "RPBE": 0.0}, {"member": "Me (monomer)", "r²SCAN+rVV10": -1.12, "rev-vdW-DF2": -0.71, "RPBE": 0.42}], "agreement": {"margin": 0.03, "all methods but RPBE": {"on_each_member's_sign": {"agree": 2, "disagree": 0}, "on_each_pair's_order": {"agree": 1, "disagree": 0}}, "all methods": {"on_each_member's_sign": {"agree": 0, "disagree": 1, "too_close_to_tell": 1}, "on_each_pair's_order": {"agree": 1, "disagree": 0}}, "rev-vdW-DF2 against r²SCAN+rVV10": {"on_each_member's_sign": {"agree": 2, "disagree": 0}, "on_each_pair's_order": {"agree": 1, "disagree": 0}, "mean_difference": 0.43, "mean_absolute_difference_as_percent_of_the_mean_size": 32.2, "mean_absolute_difference_in_changes_between_members_as_percent_of_their_mean_size": 9.3}, "RPBE against r²SCAN+rVV10": {"on_each_member's_sign": {"agree": 0, "disagree": 1, "too_close_to_tell": 1}, "on_each_pair's_order": {"agree": 1, "disagree": 0}, "mean_difference": 1.54, "mean_absolute_difference_as_percent_of_the_mean_size": 115.7, "mean_absolute_difference_in_changes_between_members_as_percent_of_their_mean_size": 2.3}}}]}